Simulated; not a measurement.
{"formula": "Zr2Ni2GaSb", "space_group": "I-42d", "property": "Seebeck coefficient against doping and temperature", "of": {"carriers": "electrons"}, "method": {"name": "Boltzmann equation at a constant relaxation time, on HSE06's bands with spin–orbit coupling, as our own script fitted them to its levels and r²SCAN's", "program": "The DFT code and BoltzTraP2 26.3.1", "known_error": "In our tests on 16 doped crystals with gaps under 1 eV in r²SCAN, it missed 66 measured coefficients by 20 μV/K in the median, and nine in ten by under 70."}, "notes": ["BoltzTraP2 interpolated the bands from 233 k-points that symmetry leaves distinct, and misses further points near the edges by about 2 meV.", "Each mass is that of one parabolic band with as many electrons and the same conductivity or Seebeck coefficient. Those are of the electrons alone, and count the undoped crystal's own among them.", "The values without an axis are for grains of all orientations side by side.", "While one sign of carrier conducts, the coefficient depends on how the relaxation time changes with energy, and not on its length. The second set of values has scattering in proportion to the density of states, which in doped crystals missed measurements by more, nearly always falling short, and sometimes had the wrong sign.", "The highest power factor is sought among the dopings of 10¹⁷ to 10²¹ per cm³ that give the coefficient the carriers' own sign, and leave the Fermi level within 0.5 eV of the gap.", "Doping only moves the Fermi level in the static crystal's bands, which is crude at 10²¹ per cm³. Phonon drag and polarons are left out, and whether the crystal can be so doped or so heated isn't calculated.", "The remaining notes are on the crystal's structure and ground state.", "In an intermetallic compound, boride, carbide or silicide of a transition metal, the gap in r²SCAN can be too wide as well as too narrow."], "values": {"net_doping_per_cm3": [1e+18, 1e+19, 1e+20, 1e+21], "seebeck_coefficient_microvolt_per_K": {"300 K": [-521, -328, -157, -38], "600 K": [-593, -425, -234, -77], "900 K": [-273, -409, -282, -111]}, "seebeck_coefficient_with_scattering_by_density_of_states_microvolt_per_K": {"300 K": [-409, -223, -101, -20], "600 K": [-537, -351, -176, -47], "900 K": [-413, -391, -226, -72]}, "seebeck_coefficient_by_axis_microvolt_per_K": {"a": {"300 K": [-506, -314, -150, -41], "600 K": [-585, -419, -231, -80], "900 K": [-244, -401, -281, -113]}, "c": {"300 K": [-571, -372, -173, -32], "600 K": [-612, -438, -241, -71], "900 K": [-345, -429, -283, -106]}}, "conductivity_over_relaxation_time_1e18_per_ohm_m_s": {"300 K": [0.056, 0.56, 5.4, 47], "600 K": [0.056, 0.53, 5.2, 46], "900 K": [0.31, 0.6, 4.9, 44]}, "conductivity_over_relaxation_time_by_axis_1e18_per_ohm_m_s": {"a": {"300 K": [0.065, 0.63, 5.7, 48], "600 K": [0.059, 0.55, 5.3, 47], "900 K": [0.33, 0.63, 5.1, 46]}, "c": {"300 K": [0.04, 0.42, 4.9, 45], "600 K": [0.05, 0.48, 4.9, 43], "900 K": [0.27, 0.56, 4.7, 42]}}, "undoped_seebeck_coefficient_microvolt_per_K": {"600 K": -281, "900 K": -231}, "undoped_seebeck_coefficient_with_scattering_by_density_of_states_microvolt_per_K": {"600 K": -562, "900 K": -406}, "undoped_seebeck_coefficient_by_axis_microvolt_per_K": {"a": {"600 K": -250, "900 K": -198}, "c": {"600 K": -360, "900 K": -313}}, "undoped_conductivity_over_relaxation_time_1e18_per_ohm_m_s": {"600 K": 0.015, "900 K": 0.29}, "undoped_conductivity_over_relaxation_time_by_axis_1e18_per_ohm_m_s": {"a": {"600 K": 0.017, "900 K": 0.31}, "c": {"600 K": 0.013, "900 K": 0.25}}, "undoped_carriers_of_each_sign_per_cm3": {"600 K": 2.1e+17, "900 K": 4.3e+18}, "fermi_level_above_the_conduction_band_bottom_eV": {"300 K": [-0.08, -0.02, 0.06, 0.26], "600 K": [-0.23, -0.11, 0.02, 0.25], "900 K": [-0.28, -0.21, -0.03, 0.24]}, "conductivity_mass_in_electron_masses": {"300 K": [0.5, 0.5, 0.52, 0.6], "600 K": [0.53, 0.53, 0.54, 0.62], "900 K": [0.56, 0.56, 0.57, 0.63]}, "seebeck_mass_in_electron_masses": {"300 K": [1.2, 1.3, 1.4, 1.3], "600 K": [1.4, 1.4, 1.4, 1.3], "900 K": [1.4, 1.4, 1.4, 1.4]}, "highest_power_factor_over_relaxation_time_1e10_W_per_m_K2_s": {"300 K": 14, "600 K": 34, "900 K": 58}, "doping_at_that_power_factor_per_cm3": {"300 K": 1e+20, "600 K": 3e+20, "900 K": 5e+20}, "seebeck_coefficient_at_that_power_factor_microvolt_per_K": {"300 K": -132, "600 K": -147, "900 K": -151}, "gap_of_these_bands_eV": 0.71}, "structure": {"cell": {"a": 6.005, "c": 11.986}, "sites": [["Zr", "8c", 0, 0, 0.2427], ["Ni", "8d", 0.2495, 0.25, 0.125], ["Ga", "4a", 0, 0, 0], ["Sb", "4b", 0, 0, 0.5]], "relaxed_in": "r²SCAN", "starting_structure": "a calculated one from the Open Quantum Materials Database"}, "ground_state": {"method": "r²SCAN", "program": "dft", "energy_above_hull_meV_per_atom": 0, "magnetic_order": "none"}, "notes_on_the_results": {"notes": ["The bands are r²SCAN's, corrected by a fit to HSE06's own levels at 35 k-points. Near the edges the fit misses a point that is left out of it by about 6 meV, on average.", "The bands have a gap of 0.71 eV, against a gap of 0.71 eV in r²SCAN with spin–orbit coupling. HSE06 was made self-consistent on a thin k-mesh, which can widen a narrow gap by about 0.05 eV.", "Within 0.3 eV of their bottom, the conduction bands have minima at Γ (one valley), at the zone-boundary point k = (0, 0, 1) (one valley, shared by 2 bands, 0.04 eV higher) and at a point near k = (0, 0, 0.72) (2 valleys, 0.30 eV higher). Here k is in the reciprocal axes of the conventional cell. Valleys with a barrier of under 15 meV between them count as one.", "The undoped crystal's own electrons and holes change the coefficient by 10 μV/K or more up to 10¹⁸ per cm³ at 600 K and up to 10¹⁹ at 900 K, and the second set's often at heavier doping and lower temperature too. Those values hang on the gap, and on giving electrons and holes the same relaxation time.", "The undoped values hang on the gap, and the coefficient above all on the assumption that electrons and holes have the same relaxation time. At 300 K the gap is too wide for the sums to give them."]}, "run_times": {"this_property": ["r²SCAN+SOC single point with band energies, 8 runs (12 atoms, 5×5×5 k-mesh): from 16 s (bands at 5 k-points) to 49 s (bands at 53 k-points) on 16 vCPUs (AMD EPYC), summing to 4.2 min.", "Gaussian-process model of a hybrid's correction to the bands, 3 runs: 2 to 3 s each on 4 vCPUs (AMD EPYC), summing to 7 s.", "HSE06+SOC single point with band energies, 3 runs (12 atoms, 16 k-points, light settings): from 2.9 min (bands at 9 k-points) to 3.7 min (bands at 12 k-points) on 16 vCPUs (AMD EPYC), summing to 10 min.", "BoltzTraP2, band interpolation and Boltzmann transport (12 atoms, 24 bands, 233 irreducible k-points): 21 s on 4 vCPUs (AMD EPYC).", "BoltzTraP2, band interpolation and search for valleys (12 atoms, 24 bands, 233 irreducible k-points): 21 s on 4 vCPUs (AMD EPYC).", "Together these used 3.9 vCPU-hours."]}}